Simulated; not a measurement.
{"formula": "SrMg2MnN4", "space_group": "Pmn2_1", "property": "magnetocrystalline anisotropy and orbital moments", "method": {"name": "r²SCAN with spin–orbit coupling, in the projected form, by second variation, summed by tetrahedra, without the spins' canting", "program": "dft", "known_error": "On 20 ferromagnetic metals in our tests, given their measured structures and orders, it had the measured easy direction for 16 and the anisotropy constant within a factor of two for 10, but another order can reverse its sign. r²SCAN has no unique form for spins that can tilt. On 60 random magnets with small cells, in the DFT code but with smearing, older PAW data and coarser k-meshes, the spin–orbit part in its multicollinear form, which we trust less, differed from the projected form's by a median of 21%, and had the other sign for 6."}, "notes": ["These values belong to the calculated collinear order, which may well not be the real one, and another order would have others.", "The anisotropy is for 0 K, and includes the dipolar energy. We haven't tested the orbital moments against measurements.", "An element's sites are numbered as they come in the structure.", "The remaining notes are on the crystal's structure and ground state.", "r²SCAN can give a metal moments that are too large, or that the real one lacks, and can choose the wrong order."], "caution": "Some of these results are doubtful; see the notes after them.", "structure": {"cell": {"a": 7.287, "b": 5.54, "c": 5.372}, "sites": [["Sr", "2a", 0, 0.1647, 0], ["Mg", "4b", 0.2437, 0.3283, 0.4863], ["Mn", "2a", 0, 0.8014, 0.4755], ["N", "2a", 0, 0.1184, 0.5119], ["N", "2a", 0, 0.7398, 0.1586], ["N", "4b", 0.191, 0.6754, 0.6105]], "relaxed_in": "r²SCAN", "starting_structure": "a calculated one from the Alexandria database"}, "values": {"anisotropy_constant_MJ_per_m3": 0.0028, "anisotropy_energy_meV_per_magnetic_atom": 0.0019, "easy_axis": "b", "hard_axis": "a", "direction_is_clear_of_the_k_point_error": false, "spin_magnetisation_T": 0.11, "orbital_moments_μB": {"spins along b": {"Mn": -0.009, "N1": 0.001, "N2": -0.003}, "spins along c": {"Mn": -0.01, "N1": -0.003, "N2": 0.001}}}, "ground_state": {"method": "r²SCAN", "program": "dft", "energy_above_hull_meV_per_atom": 137, "magnetic_order": "ferromagnetic", "kind_of_order_is_decided_in_this_method": false}, "notes_on_the_results": {"notes": ["Spin–orbit coupling is added to the collinear state by second variation. In r²SCAN the spin moments within atomic spheres are Mn 0.88 μB.", "The easiest direction comes out as b. Spins along c cost 0.0019 meV per magnetic atom more, and along a, the hardest, 0.0060. The barrier between the first two is K = 0.0028 MJ/m³, to within about 0.0048 from the k-points and how they are summed. K is too near its error, so which direction is easier isn't settled.", "In meV per magnetic atom, the energy along c less that along b is made of −0.0004 from spin–orbit coupling in second variation with smearing, +0.0022 from removing the smearing and +0.0001 from the dipolar fields between the atoms (without a sample's shape). Half the change in each element's spin–orbit energy is Sr −0.0012, Mg +0.0002, Mn +0.0000, N +0.0006. That splits what two elements cause together equally between them, and would add up to the first part if second order were exact. The shares leave out what removing the smearing adds, so they are at best a rough guide to which element causes the anisotropy.", "Orbital moments are means over a site's atoms, projected on orthogonalised (Löwdin) atomic orbitals, in second variation, and positive where parallel to the atom's spin.", "The anisotropy field 2|K|/M would be 0.066 T and the hardness 0.55, but no field, magnetic hardness or energy product is given as a value, since K's sign isn't settled.", "The dipolar part is summed over the spin density of the run without spin–orbit coupling. It leaves out each atom's field on itself, taking an atom to be all the points that lie nearest to it. With touching spheres as the atoms, it would be +0.0004 meV per magnetic atom, in place of +0.0001.", "In its projected form, r²SCAN sees the spin density only along the direction that is being tested, so a tilt of the spins away from that direction has no exchange field. Symmetry lets the spins cant when they lie along some of these directions. The projected form leaves out the energy of that canting, which can exceed the whole anisotropy, and reverse its sign.", "The finest k-mesh has 1,960 points. The directions' energies are summed on it by tetrahedra, which have no smearing but converge more slowly with the k-mesh. The density, the spin and orbital moments and the elements' shares have a Gaussian smearing of 0.1 eV. The PAW data and the cutoff, of 561 eV, are the defaults of the DFT code.", "The remaining notes are on the crystal's structure and ground state.", "The magnetic order is undecided, since the lowest states are too close to rank with confidence.", "The gap depends on the order: in r²SCAN and on the same k-points, another state, with opposed spins and no net moment, has a gap of 0.22 eV.", "The ground state's bands, in r²SCAN, touch or overlap only slightly, and that functional can close a real gap."]}, "run_times": {"this_property": ["r²SCAN single point (16 atoms, 245 k-points, spin-polarised): 2.0 min on 4 vCPUs (Intel Xeon).", "NumPy and SciPy, dipolar sum over the spin density: 22 s on 4 vCPUs (Intel Xeon).", "r²SCAN single point with force-theorem magnetic anisotropy, continued from the converged state (16 atoms, 245 k-points, 1,960-point k-mesh for the non-self-consistent bands, spin-polarised): 24 min on 4 vCPUs (Intel Xeon).", "Together these used 1.8 vCPU-hours."]}}